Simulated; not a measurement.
{"formula": "CaCO3", "space_group": "R-3c", "property": "relaxed structure and ground state", "method": {"name": "BEEF-vdW", "program": "VASP 6.6.1", "in_general": "The crystal is relaxed with density functional theory in VASP, a plane-wave PAW code, using BEEF-vdW, a nonlocal van der Waals functional that was trained on molecules, solids and surfaces, with spin. DFT starts from a learned potential's guess (PET-MAD or PET-OMat) where that lies near the starting structure, and from the starting structure too where the guess goes far. A few collinear magnetic orders are tried wherever a moment survives, and the relaxation keeps the starting symmetry unless such an order lowers it. All this is at 0 K, for perfectly ordered crystals, without zero-point energy, spin–orbit coupling or a Hubbard U. VASP gives the energies, forces and stresses, and our own optimiser moves the atoms and the cell, with the stress corrected for the finite cutoff."}, "structure": {"cell": {"a": 5.062, "c": 17.405}, "sites": [["Ca", "6b", 0, 0, 0], ["C", "6a", 0, 0, 0.25], ["O", "18e", 0.2559, 0, 0.25]], "relaxed_in": "BEEF-vdW", "starting_structure": "a measured one from the Crystallography Open Database", "before_relaxation": {"space_group": "R-3c", "cell": {"a": 4.988, "c": 17.061}, "sites": [["Ca", "6b", 0, 0, 0], ["C", "6a", 0, 0, 0.25], ["O", "18e", 0.2567, 0, 0.25]]}}, "values": {"volume_Å3_per_atom": 12.87, "density_g_per_cm3": 2.58, "formation_energy_eV_per_atom": -2.318, "band_gap_eV": 5.23, "least_direct_gap_eV": 5.27, "magnetic_order": "none"}, "measured": ["Measured at 297 K: a = 4.988 Å and c = 17.061 Å (Markgraf and Reeder, American Mineralogist 70, 590, 1985; COD 9000965). The relaxed volume is 5.1% larger. In the measured cell, the relaxed fractional coordinates put every atom within 0.01 Å of its measured place."], "notes_on_the_results": {"notes": ["Relaxed CaCO₃: space group R-3c, 10 atoms in the primitive cell, 12.87 Å³ per atom, 2.58 g/cm³", "Neighbours: Ca has 6 O at 2.40 Å [CaO₆ octahedron]. C has 3 O at 1.30 Å. O has 1 C at 1.30 Å and 2 Ca at 2.40 Å.", "Formation energy: −2.318 eV per atom, from fcc Ca (space group Fm-3m), graphite (space group P6_3/mmc) and O₂ molecules.", "Magnetism: no moments survive from a start with parallel spins.", "Band gap (BEEF-vdW): 5.23 eV, indirect, from the zone-boundary point k = (0, 0.5, 1) to a point near k = (0, 0, 1.14). The least direct gap is 5.27 eV, at the zone-boundary point k = (0, 0.5, 1). Here k is in the reciprocal axes of the conventional cell."]}, "run_times": {"this_calculation": ["VASP, BEEF-vdW single point, 2 runs (10 atoms): 26 s (50 k-points, spin-polarised, light settings) and 44 s (196 k-points) on 16 vCPUs (Intel Xeon).", "The learned potential PET-OMat, finite-difference Hessian to precondition DFT's relaxation (10 atoms): 10 s on 4 vCPUs (Intel Xeon).", "VASP, BEEF-vdW relaxation (10 atoms, 50 k-points, 3 steps): 71 s on 16 vCPUs (AMD EPYC).", "VASP, BEEF-vdW single point with band energies (10 atoms, 108 k-points, bands at 78 k-points): 60 s on 16 vCPUs (Intel Xeon).", "Together these used 54 vCPU-minutes."]}}